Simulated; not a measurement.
{"film": "amorphous In–Ga–Zn oxide (In:Ga:Zn = 5:1:6)", "defect": "an oxygen vacancy", "method": "Plane-wave PAW DFT in VASP 6.6.1, with the potentials In_d, Ga_d_GW, Zn, O and H, at 450 eV, in a periodic amorphous cell of about 72 metal atoms, made self-consistent at the one k-point (¼, ¼, ¼). Each run begins with a rough one in PBEsol, which in a charged cell gives a BRMIX warning, as it starts from neutral atoms. Every run is a single point at a structure that r²SCAN relaxed in our DFT code, in a cell that a learned potential had quenched. A defect's structure is a minimum from a search about one site. It needn't be the lowest there, nor its charge the stable one. The cell has one defect for about 100 O, and a uniform background cancels any charge. Its O are matched to the perfect film's by the least movement, which also names any vacant site, and a distance from the defect is from the nearest of that site and its H. r²SCAN and LAK are meta-GGAs, and HSE06 is a screened hybrid. A quadrupole coupling, as NMR sees it, is C_Q = eQV_zz/h, where V_zz is the largest principal value in size of the electric field gradient at the nucleus, with the atoms at rest and no spin. η is that tensor's asymmetry, from 0 to 1, and near 1 the sign of C_Q means little. Q is 2.85783 for ²H, −25.58 for ¹⁷O, 772 for ¹¹⁵In, 107 for ⁷¹Ga and 122 for ⁶⁷Zn, in mb (Pyykkö, Mol. Phys. 116, 1328, 2018), the last good to 8%. The cores are frozen, so their polarisation is left out. The atoms described are any H, any hydroxyl's O, the nearest metal to any H on metal and, where electrons are trapped, the nearby metal or pair of metals whose spheres gain most s electrons in r²SCAN. Beside an H, those must also match the metals that hold the electrons in our DFT code. If that leaves no O or no metal, the most changed one is added, which is that within 4 Å whose 1s level the defect moves most, up or down. In, Ga and Zn count as bonded to O within 2.65, 2.35 and 2.5 Å, and to H within 2.45, 2.2 and 2.25, and H to O within 1.3.", "film's_making": "The film is modelled by 7 cubic, periodic and stoichiometric cells of 162 atoms, with no surface and no hydrogen of their own. A learned potential cooled each from a melt, at 10 K/ps from 1,900 to 700 K, at no pressure. 1 more of this film's cells was dropped for beginning to crystallise. r²SCAN relaxed the cells to zero pressure, though a cube keeps a shear stress of about 1 GPa, and aged them: it put a vacancy (neutral, and +2) or a proton at each O, or a hydride beside each metal atom, relaxed, undid that and relaxed again, and kept any form that was over 0.04 eV lower with no O–O or metal–metal bond. A wider search can still find lower ones. A sputtered or ALD film isn't made so, and its structure may differ.", "known_errors": "Against PySCF's r²SCAN with all electrons in 11 small molecules, the gradients at In, Ga and Zn were on average 10 to 12% too small with the usual potentials, and 2 to 4% with semicore ones, which free the next s and p shells. With either they were about 4% too small at O, and 3% too large at H. In four cells of amorphous InGaZnO₄, semicore potentials raised In's by 10%, Ga's by 9% and Zn's by 4%. No value here is corrected for that. In five defects' cells with the usual potentials, a cutoff of 600 eV or four k-points moved an element's in r²SCAN by under 1% on average. No larger cell was tried, and no second code has repeated a film.", "lab_check": "Against seven measured couplings of Zn, Ga and O in crystalline oxides and hydroxides, r²SCAN's median miss was 20%, which misses our bar of 15%, LAK's 20% and HSE06's 18%. r²SCAN's were 20 to 26% too small at three Ga, 43% at the one Zn, and up to 17% too large at three O. With semicore potentials, which we tried afterwards, its median miss was 18%. We found none at In or H, or in a film.", "series": "Quadrupole couplings: oxygen vacancies in amorphous In–Ga–Zn oxide (In:Ga:Zn = 5:1:6)", "cell": {"name": "cell 5, site 156", "atoms_with_no_defect": "In30 Ga6 Zn36 O90", "side_Å": 12.78, "film's_density_g/cm³": 6.14}, "charge": "+2", "metals_about_the_vacant_site_in_the_perfect_film": "Zn4", "atoms_within_4_Å_of_the_defect_or_described_below,_by_their_numbers_in_this_cell,_xyz_in_Å": "the vacant site: 0.00 0.00 0.00; Zn 71: 0.15 2.00 -1.55; Zn 45: -1.15 0.37 2.26; Zn 61: -0.68 -2.24 -1.08; O 126: -1.76 1.44 -1.51; Zn 59: -2.81 0.00 -0.67; O 93: 0.08 -1.35 -2.58; Zn 43: 2.17 -1.96 0.79; O 113: 2.07 2.03 -0.89; O 146: 2.89 -0.75 -0.57; O 100: -2.78 0.33 1.29; O 94: -2.35 -2.00 -0.12; O 131: 0.85 -2.97 -0.21; O 103: 1.69 -1.37 2.52; In 18: 1.98 -0.47 -2.72; O 118: -1.43 -1.45 2.76; O 75: -0.40 3.43 -0.25; O 108: 0.54 1.18 -3.31; O 151: -0.04 1.39 3.31; In 13: -1.27 0.07 -3.49; Zn 50: 3.62 0.98 -0.08; Zn 41: -2.43 2.99 -0.57", "nuclei": [{"nucleus": "¹⁷O of atom 100", "is": "the most changed O within 4 Å", "neighbours_(and_how_many_O_each_metal_has)": "Zn at 1.90 Å (3 O), Zn at 1.91 Å (3 O), Zn at 1.98 Å (5 O), In at 2.23 Å (5 O)", "from_the_defect_Å": 3.08, "in_the_perfect_film": "Zn at 1.88 Å (3 O), Zn at 1.95 Å (5 O), Zn at 2.03 Å (4 O), In at 2.18 Å (5 O)", "moved_from_there_Å": 0.07, "in_the_perfect_film_in_r²SCAN": {"C_Q_MHz": 1.53, "η": 0.62}, "C_Q_MHz": {"r²SCAN": 1.78, "LAK": 1.82, "HSE06": 1.73}, "η": {"r²SCAN": 0.86, "LAK": 0.79, "HSE06": 0.91}}, {"nucleus": "⁶⁷Zn of atom 45", "is": "the most changed metal within 4 Å", "neighbours": "O at 1.83, 1.90 and 1.91 Å; nearest metal Ga at 2.82 Å", "from_the_defect_Å": 2.56, "in_the_perfect_film": "O at 1.93, 1.95, 1.98 and 2.03 Å; nearest metal Ga at 3.02 Å", "moved_from_there_Å": 0.62, "in_the_perfect_film_in_r²SCAN": {"C_Q_MHz": 20.3, "η": 0.43}, "C_Q_MHz": {"r²SCAN": 50.9, "LAK": 51.4, "HSE06": 52.1}, "η": {"r²SCAN": 0.48, "LAK": 0.46, "HSE06": 0.54}}], "other_atoms_within_4_Å": {"columns": "the atom (and its neighbours), its distance from the defect in Å, C_Q in MHz in the perfect film in r²SCAN, the same here in r²SCAN, LAK and HSE06, and η here in r²SCAN", "rows": ["Zn 71 (4 O, was 5 O) 2.53 6.9 43.5 44.5 43.9 0.07", "Zn 61 (4 O) 2.58 -15.8 33.7 34.4 34.0 0.26", "O 126 (InZn3) 2.73 -2.05 -2.61 -2.51 -2.70 0.90", "Zn 59 (5 O) 2.88 24.9 23.8 24.2 24.1 0.69", "O 93 (In2Zn2) 2.91 -1.38 -1.69 -1.54 -1.84 0.68", "Zn 43 (4 O) 3.03 -17.9 30.7 31.4 31.3 0.56", "O 113 (In2Zn2) 3.04 -1.95 -2.07 -1.92 -2.08 0.72", "O 146 (InZn3) 3.04 1.32 -2.12 -2.02 -2.21 0.80", "O 94 (In2Zn2) 3.09 4.23 4.53 4.29 4.69 0.14", "O 131 (InZn3) 3.10 -1.90 -1.31 -1.19 -1.37 0.30", "O 103 (In2Zn) 3.33 5.80 4.85 4.45 5.12 0.87", "In 18 (6 O) 3.40 227 -227 -226 -239 0.79", "O 118 (In2Zn) 3.43 4.33 4.54 4.14 4.78 0.78", "O 75 (In2Zn2) 3.46 4.95 3.91 3.45 4.16 0.61", "O 108 (In3Zn) 3.56 2.18 -1.57 -1.52 -1.61 0.21", "O 151 (GaZn2) 3.59 5.28 5.91 5.48 6.11 0.04", "In 13 (6 O, was 5 O) 3.72 284 280 277 293 0.55", "Zn 50 (4 O) 3.75 22.4 23.3 23.8 23.6 0.17", "Zn 41 (4 O) 3.89 21.5 24.6 25.1 25.0 0.83"]}, "run_times": ["r²SCAN ground state, with core levels and field gradients, in VASP, 2 runs (161 to 162 atoms): 502 to 504 s each on 16 vCPUs (Intel Xeon).", "LAK ground state, with core levels and field gradients, in VASP (161 atoms): 786 s on 16 vCPUs (AMD EPYC).", "HSE06 ground state, with core levels and field gradients, in VASP (161 atoms): 3,040 s on 16 vCPUs (AMD EPYC)."]}